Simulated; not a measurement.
{"formula": "Ca3TeO6", "space_group": "R-3", "property": "lattice thermal conductivity", "of": {"temperature_K": 600}, "method": {"name": "the phonons' Boltzmann equation with three-phonon, four-phonon and isotope scattering, and wave-like tunnelling between branches, on forces from r²SCAN", "program": "The DFT code, phono3py 4.13 and FourPhonon 1.3, with our own scripts for the force constants", "known_error": "In our test of r²SCAN near 300 K on 44 crystals that are bonded in three dimensions, it lay typically 13% above single crystals' measured values and 50% above polycrystals', and one in ten was off by a factor of 2."}, "notes": ["The crystal is taken as perfectly ordered, and any mixing of its elements on one kind of site, as in a solid solution, would usually lower the conductivity, and greatly if their masses differ widely.", "The conductivity is a mean over directions, for the perfect lattice as it is at 0 K, whether or not that survives to this temperature.", "The force constants were fitted to the forces in 70 randomly displaced supercells, with Born charges found by perturbation theory with r²SCAN.", "The strongest bonds set the cubic forces' share, which says little of a loosely held atom.", "The carriers' medians are weighted by the heat that each mode carries, and that of the free path needn't be the product of the other two. These medians follow whichever modes still carry the heat, so more scattering can raise them.", "Branches are counted from the lowest at each wavevector.", "The phonons' mesh has 375 wavevectors, and a listed mode's share of the heat is that of all its equivalent wavevectors together. The modes nearest Γ also stand for the longer waves that the mesh misses, so their shares, and those of the lowest frequencies, depend on the mesh.", "Tunnelling between branches is in the conductivity, and is left out of the shares of the heat and of the medians.", "An element's sites are numbered in the order in which the structure lists them.", "Wavevectors q are in the reciprocal axes of the conventional cell.", "The values leave out spin–orbit coupling.", "The remaining notes are on the crystal's structure and ground state.", "The gap in r²SCAN is typically 20 to 30% too narrow, by our tests."], "structure": {"cell": {"a": 9.392, "c": 11.05}, "sites": [["Ca", "18f", 0.0389, 0.2684, 0.2085], ["Te", "3a", 0, 0, 0], ["Te", "3b", 0, 0, 0.5], ["O", "18f", 0.0262, 0.1767, 0.8955], ["O", "18f", 0.0287, 0.1863, 0.4047]], "relaxed_in": "r²SCAN", "starting_structure": "a calculated one from the Open Quantum Materials Database"}, "values": {"conductivity_W_per_m_K": 4.4, "conductivity_by_axis_W_per_m_K": {"a": 4.5, "b": 4.5, "c": 4.2}, "isotopically_pure_conductivity_W_per_m_K": 4.4, "conductivity_in_100_nm_grains_W_per_m_K": 3.3, "conductivity_by_axis_within_one_100_nm_grain_W_per_m_K": {"a": 3.4, "b": 3.4, "c": 3.0}, "frequency_below_which_heat_is_carried_in_100_nm_grains_cm-1": {"50%": 79, "90%": 186}, "percent_of_heat_by_the_lowest_three_branches_in_100_nm_grains": 74, "lattice_thermal_diffusivity_mm2_per_s": 1.6, "isochoric_heat_capacity_MJ_per_m3_K": 2.74, "heat_carriers": {"median_free_path_nm": 27, "median_speed_km_per_s": 3.3, "median_lifetime_ps": 7.2, "percent_of_heat_capacity_that_carries_half_the_heat": 0.68}, "frequency_below_which_heat_is_carried_cm-1": {"50%": 67, "90%": 150}, "percent_of_heat_by_frequency_cm-1": {"0 to 25": 5, "25 to 50": 23, "50 to 75": 32, "75 to 100": 16, "100 to 125": 11, "125 to 150": 4, "150 to 175": 2, "175 to 200": 2, "200 to 225": 1, "225 to 250": 1, "over 250": 4}, "percent_of_heat_by_branch": {"1": 27, "2": 29, "3": 25, "4": 4, "5": 3, "6": 1, "7 to 60": 10}, "modes_that_carry_the_most_heat": [{"branch": 3, "at": "q = (1/5, 0, 0)", "equivalent_wavevectors": 6, "frequency_cm-1": 56, "speed_km_per_s": 6.6, "lifetime_ps": 13, "percent_of_heat": 6.8}, {"branch": 2, "at": "q = (1/5, 0, 0)", "equivalent_wavevectors": 6, "frequency_cm-1": 32, "speed_km_per_s": 3.9, "lifetime_ps": 24, "percent_of_heat": 4.4}, {"branch": 1, "at": "q = (1/5, 0, 0)", "equivalent_wavevectors": 6, "frequency_cm-1": 27, "speed_km_per_s": 3.3, "lifetime_ps": 30, "percent_of_heat": 3.9}, {"branch": 3, "at": "q = (0, 1/5, 1/5)", "equivalent_wavevectors": 6, "frequency_cm-1": 67, "speed_km_per_s": 6.4, "lifetime_ps": 8.9, "percent_of_heat": 3.5}, {"branch": 3, "at": "q = (1/5, 0, 1/5)", "equivalent_wavevectors": 6, "frequency_cm-1": 67, "speed_km_per_s": 6.3, "lifetime_ps": 7.3, "percent_of_heat": 2.8}, {"branch": 2, "at": "q = (1/5, 0, 1/5)", "equivalent_wavevectors": 6, "frequency_cm-1": 38, "speed_km_per_s": 3.8, "lifetime_ps": 20, "percent_of_heat": 2.7}, {"branch": 1, "at": "q = (1/5, 0, 1/5)", "equivalent_wavevectors": 6, "frequency_cm-1": 34, "speed_km_per_s": 3.3, "lifetime_ps": 22, "percent_of_heat": 2.3}, {"branch": 1, "at": "q = (0, 0, 1/5)", "equivalent_wavevectors": 2, "frequency_cm-1": 21, "speed_km_per_s": 3.4, "lifetime_ps": 67, "percent_of_heat": 2.3}], "heat_capacity_weighted_anharmonic_linewidth_percent_of_frequency": 3.1, "cubic_forces_at_classical_thermal_displacements_percent_of_harmonic": 20, "four_phonon_percent_of_heat_carrying_phonons_scattering": 6, "tunnelling_percent_of_conductivity": 12}, "ground_state": {"method": "r²SCAN", "program": "dft", "energy_above_hull_meV_per_atom": 0, "magnetic_order": "none"}, "notes_on_the_results": {"notes": ["The conductivity would be 6% higher without four-phonon scattering, and unchanged in the relaxation-time approximation.", "Our own correction for the longest sound waves, which phono3py's mesh samples poorly, gives 14% of the conductivity.", "The grains' walls are taken to scatter every phonon. The conductivity in grains includes 0.55 W/(m K) of tunnelling, which was calculated again with the walls' scattering added to the modes' widths. The values by axis within one grain include tunnelling.", "Tunnelling isn't calculated again for the mean values without four-phonon scattering and with one isotope of each element, but is held at 0.55 W/(m K).", "By the fitted force constants, the lowest optical mode at Γ is 129 cm⁻¹, with 54% of its kinetic energy on Te (29% on Te1 and 25% on Te2), 24% on Ca and 22% on O (14% on O1); and the lowest mode of the waves that double the cell, at q = (1/2, 0, 1/2), is 79 cm⁻¹, with 39% of its kinetic energy on Te (39% on Te2), 36% on Ca and 25% on O (21% on O2). A mode can be low because its atoms are heavy, so these shares needn't show which atom is held most loosely.", "A separate calculation of its harmonic spectrum, by frozen waves, found no imaginary mode at its own wavevectors."]}, "run_times": {"this_property": ["Drawing of randomly displaced supercells: 2 s on 4 vCPUs (AMD EPYC).", "r²SCAN single point, 68 runs: from 9 s (80 atoms, 4 k-points) to 23 s (100 atoms, 2×2×2 k-mesh) on 16 vCPUs (AMD EPYC), summing to 15 min.", "r²SCAN single point, 6 runs (60 atoms, 4 k-points): 13 to 17 s each on 4 vCPUs (AMD EPYC), summing to 92 s.", "r²SCAN DFPT permittivity and Born charges with their ground state (20 atoms, 32 k-points, further k-points of its own for the field's response): 12 s on 16 vCPUs (AMD EPYC).", "phono3py and FourPhonon, phonon Boltzmann transport with three-phonon scattering and randomly sampled four-phonon processes, after a fit of force constants to given forces (20 atoms, 375 three-phonon q-points): 4.6 min on 16 vCPUs (AMD EPYC).", "Together these used 5.4 vCPU-hours."]}}